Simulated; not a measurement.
{"formula": "Ag2CuPuO6", "space_group": "C2/m", "property": "magnetic ground state among collinear orders", "method": {"name": "r²SCAN", "program": "dft", "known_error": "On compounds of Ce, Yb and the actinides in our tests, it told rightly whether a magnet has a net moment or is an antiferromagnet in 29 of 41, and gave moments to 30 of 43 that have no magnetic order."}, "notes": ["The moments are spins alone, and a site's is that within a sphere whose radius is about 0.4 of its atom's shortest bond.", "A label such as O1 counts that element's sites, in the structure's order.", "The values with spin–orbit coupling rest on a further run, with no atom moved and the spins started along c. All the others leave it out. A small change in an actinide's spin doesn't show that the coupling matters little.", "The polarisation is averaged over about 0.1 eV.", "r²SCAN binds monovalent Cu in oxides too weakly against divalent Cu and the metal, by about 0.1 eV for each Cu atom in our test against measurement. So it makes Cu₂O unstable against CuO and Cu, though the real one is stable.", "A partly filled 5f shell has several states in r²SCAN, and a calculation can end in one that is up to 0.1 eV per atom above the lowest, with another gap and another ranking of the magnetic orders.", "The moments on plutonium are the spins alone, without the orbital moment, which opposes the spin and is usually as large or larger. The real moments on plutonium, and their order, may be quite different, or they may vanish.", "Without a U, r²SCAN can turn an insulating oxide or halide with moments into a metal.", "r²SCAN can give a metal moments that are too large, or that the real one lacks, and can choose the wrong order."], "caution": "Some of these results are doubtful; see the notes after them.", "values": {"magnetic_order": "ferromagnetic", "kind_of_order_is_decided_in_this_method": true, "net_moment_μB_per_formula_unit": 1.01, "magnetisation_T": 0.09, "site_moments_μB": {"Ag": -0.07, "Cu": 0.09, "Pu": 1.27, "O1": -0.08, "O2": -0.11}, "spin_polarisation_at_fermi_level_percent": 79, "with_spin_orbit": {"sizes_of_spin_moments_μB": {"Pu": 1.12}, "net_spin_moment_μB_per_formula_unit": 0.97}, "without_it_on_the_same_k_points": {"sizes_of_spin_moments_μB": {"Pu": 1.27}, "net_spin_moment_μB_per_formula_unit": 1.01}, "list_of_orders": [{"order": "parallel spins", "energy_meV_per_magnetic_atom": 0}, {"order": "spins opposed in none of the Pu–Pu pairs at 4.90 Å, none at 5.50 Å and all at 6.01 Å", "energy_meV_per_magnetic_atom": 3.6}, {"order": "spins opposed in half of the Pu–Pu pairs at 4.90 Å, all at 5.50 Å and half at 6.01 Å", "energy_meV_per_magnetic_atom": 17.4}, {"order": "spins opposed in none of the Pu–Pu pairs at 4.90 Å, all at 5.50 Å and half at 6.01 Å", "energy_meV_per_magnetic_atom": 17.7}, {"order": "spins opposed in all of the Pu–Pu pairs at 4.90 Å, all at 5.50 Å and half at 6.01 Å", "energy_meV_per_magnetic_atom": 17.9}]}, "structure": {"cell": {"a": 10.7, "b": 5.497, "c": 4.899, "beta": 114.55}, "sites": [["Ag", "4i", 0.2326, 0, 0.6849], ["Cu", "2a", 0, 0, 0], ["Pu", "2d", 0, 0.5, 0.5], ["O", "4i", 0.3293, 0, 0.1844], ["O", "8j", 0.0754, 0.2304, 0.2951]], "relaxed_in": "r²SCAN", "starting_structure": "a calculated one from the Alexandria database"}, "ground_state": {"method": "r²SCAN", "program": "dft", "energy_above_hull_meV_per_atom": 77}, "notes_on_the_results": {"notes": ["By their coarse meshes of k-points, the list's energies can be several meV off.", "This is the lowest state found from 13 collinear starts. The list's distances and energies, per Pu, are from rougher runs with fewer k-points, on the structure relaxed from parallel spins. With the full k-points, and relaxed only where that promised a gain, the best other state lies 6.1 meV per Pu higher. The list leaves out further states, from +18.9 up.", "The minority spin has a gap of 0.18 eV, with the Fermi level within 0.05 eV of its lower edge. r²SCAN puts the filled 5f levels of plutonium too high and the empty ones too low, which can close a gap, and then makes its magnetic order and spin polarisation unreliable."]}}